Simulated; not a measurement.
{"film": "amorphous In–Sn oxide (In:Sn = 5:1)", "defect": "an oxygen vacancy", "series": "Oxygen vacancies in amorphous In–Sn oxide (In:Sn = 5:1), from site to site", "method": "Plane-wave PAW DFT in our DFT code, at the one k-point (¼, ¼, ¼) and at the film's own fixed lattice. r²SCAN found the structures, with the middle of a smooth cutoff at 330 eV in the searches and then at 540 eV. HSE06, DD-PBE0 and HISS are single points at those structures, at 510 eV. DD-PBE0 has 1/ε∞ = 0.242 of exact exchange, by the film's calculated ε∞, and HISS is a double range-separated hybrid. An even number of electrons was relaxed without spin, and then tested for a lower magnetic state in r²SCAN, but in the hybrids only at saddles with a narrow gap. \"HSE06, relaxed\" is no single point, but has each structure converged again in HSE06. At each charge DFT relaxed starting structures about the site, and for a full shell that stayed there a learned potential proposed more. The lowest form at the site was taken, which needn't be the lowest in the cell. Where hops were searched, it then settled, step by step, into any lower minimum that it reaches with its electrons kept, either over less than 0.2 eV or, if that minimum is no hop away, by a way no higher than its lowest hop. Values are for the settled form unless they say otherwise. A vacancy lies at that O site of the perfect film which is left over when all O are matched to those by the least movement, so it can move while trapped electrons stay on some of the same metals. An ionised one often settles at another site, and its main level then includes that move. Annealing, which wasn't done, would let an ionised one find lower sites and the glass close up further about it, and so raise its levels. Where no other start held two electrons, some moved metals or an O by 1 to 3 Å to make room for them, and how fast such a form arises is unknown. A formation energy has the Fermi level at the conduction edge, counts O from ½O₂ and H from ½H₂ at rest, and has Kumagai and Oba's correction for a charge's images. A level (q/q′) is the Fermi level at which those charges tie. Levels are counted from the same method's conduction edge in the perfect cell, with its atoms at rest, so a negative one is in the gap and a positive one in the band. That edge is at Γ, from a 2×2×2 mesh. Electrons that spread over more than a quarter of the atoms are the band's, and give no value. Atoms' shares and charges, lengths and harmonic wavenumbers are r²SCAN's. A free energy adds the ideal gas and three modes for each atom that comes or goes, and no other change in the film's vibrations or edges. To see whether the glass itself had relaxed, each full shell's form was undone, with any missing O put back in the best of up to 25 holes. A form one hop away wasn't, and may include such a gain. It's the end of one of the lowest few hops, and others may end lower. A metal counts as bonded to O and to H within 2.65 and 2.45 Å for In and 2.6 and 2.35 Å for Sn. A bond to O is broken or made if it passes that by 0.15 Å on both sides. Coordinates are in Å from the O, the vacant site, the H or the middle of two H.", "film's_making": "The film is modelled by 6 cubic and periodic cells of 155 atoms, with no surface and no hydrogen of their own. They're fully oxidised (In at +3, Sn at +4), so no cation dopes them, and they have no carriers. A learned potential cooled each from a melt, at 30 K/ps from 1,900 to 700 K, at no pressure. Its cations began mixed at random, and cells so small can't show whether they would separate. 3 more of this film's cells were dropped for beginning to crystallise. r²SCAN relaxed the cells to zero pressure, though a cube keeps a shear stress, mostly of 1 to 2 GPa, and aged them: it put a vacancy (neutral, and +2) or a proton at each O, or a hydride beside each metal atom, relaxed, undid that and relaxed again, and kept forms that were over 0.04 eV lower with no O–O or metal–metal bond. A wider search can still find lower ones. A sputtered or ALD film isn't made so, and its structure may differ.", "known_errors": "A random sample of defects was repeated, across some tens of amorphous oxides of In or Sn with various other cations. At the same structures, 34 r²SCAN levels differed in VASP by 0.03 eV, and 70 formation energies by 0.05 (root mean squares; 2 and 4% of the gap). From each method's conduction edge, 136 levels lay on average 0.53 eV higher in r²SCAN than in the RPA with G₀W₀'s edge, and 0.38 higher in HSE06 (20 and 14% of G₀W₀'s gap). DD-PBE0's and HISS's differed from the RPA's by 2 and 4% of it (root mean squares), though their gaps are 19 and 23% wider. None of those was a one-electron level, or that of a hydroxyl's own search. The following tests are of the same methods in amorphous In–Ga–Zn oxides, and not in this film. At 34 sites r²SCAN's search was repeated with twice the effort and another seed. Of their 60 forms, 49 kept their energy within 0.05 eV. Seven came out lower, by up to 0.4 eV (about 30% of r²SCAN's gap), and four higher, by up to 0.75. Forms in five compositions were relaxed again in cells eight times as large, in r²SCAN at the lower cutoff and with no new search. Some bare vacancies then gave their electrons to the band, and fell by 0.4 to 1.5 eV (30% of r²SCAN's gap or more), so the small cell can hold forms that a film wouldn't. They were all three neutral ones whose filled level lay within 0.3 eV of the conduction edge, three of 13 from there to 0.7, and seven of nine at +1 within 0.6, but none of 13 deeper forms. With electrons kept at the defect, 39 levels moved by 0.05 eV (root mean square; 4% of that gap), and 81 formation energies by 0.06, but 20 others, in which more than five atoms move over 0.5 Å, by 0.18 (15%). Where the ionised vacancy barely stays at its site, how far it settles depends on the search. ", "lab_check": "Nothing that this method gives for defects in this film has been checked against measurements. Against six measured amorphous oxides with Sn or Mg, HSE06's gaps were on average 31% too narrow, and HISS's and DD-PBE0's 12 and 15% off (root mean squares). What follows is of the same method in oxides of In, Ga and Zn alone. We found no measured thermodynamic level or formation energy of this defect in an amorphous film, so those and their trends with composition are unchecked. In crystalline ZnO, each method makes the vacancy deep, with no stable +1 charge, as is observed. Its filled level's depth there was 32% (1.0 eV) less than its absorption peak's energy in HSE06, which misses our bar of 0.8 eV, and 9 to 11% less in DD-PBE0 and HISS. With no bar set, 53 neutral vacancies' filled levels in amorphous InGaZnO₄ were compared with the mean optical depths of states in two sorts of transistor, which were put down to vacancies only by comparison with DFT. On average HSE06's were 17 and 31% too shallow, DD-PBE0's 36 and 13% too deep, and HISS's within 15%. HSE06's gap of amorphous InGaZnO₄ is 21% under measured ones, and DD-PBE0's and HISS's are 8 to 9% over.", "cell": {"atoms": "In50 Sn10 O95", "side_Å": 12.69, "film's_density_g/cm³": 6.92}, "site": "cell 3, site 115 (In4), an O that was chosen at random, apart from its cell's others", "that_O_in_the_perfect_film": {"its_metals_(and_how_many_O_each_has)": "In at 2.12 Å (5 O), In at 2.13 Å (6 O), In at 2.19 Å (6 O), In at 2.23 Å (6 O)", "Bader_charge_e": -1.28, "electron's_potential_energy_over_the_mean_at_O_eV": 0.29, "atoms_within_3.5_Å_xyz": "O 0.00 0.00 0.00; In 0.12 -1.15 1.78; In 1.70 -0.03 -1.28; In -1.75 -0.77 -1.07; In -0.95 1.81 0.90; O -1.68 -1.94 0.88; O 1.79 -2.02 -0.65; O 0.18 0.38 -2.75; O 1.02 2.30 1.31; O -2.78 0.59 0.37; O -1.16 0.35 2.66; O -1.02 2.65 -1.13; O -0.68 -2.08 -2.32; O 1.69 -0.34 2.91; O 3.40 0.31 0.11"}, "cell's_gap_eV": {"r²SCAN": 0.88, "HSE06": 1.86, "DD-PBE0": 2.47, "HISS": 2.81, "HSE06, relaxed": 1.95}, "calculated_static_permittivity_in_the_correction": 17.0, "charges": [{"charge": "+2", "starting_structures": "28, of which 1 went to another place or bonding", "film's_change": {"furthest_move": "O by 1.00 Å", "move_over_0.5_Å": "2 O and 1 In", "bonds_broken": "1 In–O", "bonds_made": "2 In–O"}, "atoms_within_3.5_Å_xyz": "O 1.11 -1.51 -0.13; In 0.19 -1.23 1.79; In 1.92 0.00 -1.30; In -1.85 -0.80 -1.25; In -1.02 1.94 0.92; O 1.05 1.85 1.06; O 0.14 0.34 -2.43; O -1.60 -1.88 0.73; O -2.60 0.59 0.22; O -1.07 0.35 2.46; O -1.04 2.67 -1.11; O -0.68 -2.12 -2.36; O 1.72 -0.37 2.93; In 0.33 -3.29 -0.98; O 3.47 0.28 0.12", "formation_energy_eV": {"r²SCAN": 1.39, "HSE06": 1.44, "DD-PBE0": 1.99, "HISS": 2.55, "HSE06, relaxed": 1.51}, "of_which_the_images'_correction_in_r²SCAN_eV": 0.28, "a_lower_form_one_hop_away": {"hop": "the vacancy moves", "barrier_in_r²SCAN_eV": 0.49, "formation_energy_eV": {"r²SCAN": 1.13, "HSE06": 1.32, "DD-PBE0": 1.86, "HISS": 2.51, "HSE06, relaxed": 1.36}}, "to_add_for_a_free_energy_eV": {"for its O, against 0.2 bar of O₂": {"100 °C": -0.4}}}, {"charge": "+1", "starting_structures": "1, of which 1 gave electrons to the conduction band", "no_form": "r²SCAN found none here, and the hybrids weren't tried."}, {"charge": "0", "starting_structures": "53, of which 50 gave electrons to the conduction band and 3 went to another place or bonding", "no_form": "r²SCAN found none here, and the hybrids weren't tried."}], "level_(+2/0)_from_the_conduction_edge_eV": "None was found: in r²SCAN no starting structure held further electrons at the defect while that stayed at its site, so there it's a shallow donor.", "note_on_the_runs": "A run of rough relaxations has up to four, with the time of all and the steps of the longest.", "run_times": ["rough r²SCAN relaxations of a search, in our DFT code, 26 runs (154 to 155 atoms): 74 to 1,878 s each on 4 vCPUs (AMD EPYC, Intel Xeon).", "relaxations with a learned potential, and not DFT (154 atoms): 7 s on one shared H100.", "r²SCAN relaxation and single point, in our DFT code, 2 runs (154 to 155 atoms): 224 to 341 s each on 8 vCPUs (AMD EPYC, Intel Xeon).", "single points in HSE06, DD-PBE0, HISS, with the search for lower states, in our DFT code (154 atoms): 1,304 s on 16 vCPUs (AMD EPYC 9755).", "HSE06 relaxation and single point, in our DFT code (154 atoms): 704 s on 16 vCPUs (Intel Xeon).", "the molecule O₂ in each method, in our DFT code (2 atoms): 290 s on 8 vCPUs (AMD EPYC).", "r²SCAN force constants by finite differences, in our DFT code (155 atoms): 337 s on 8 vCPUs (AMD EPYC 9755).", "single points in HSE06, DD-PBE0, HISS, with the search for lower states, in our DFT code (155 atoms): 35 s on one H100.", "HSE06 relaxation and single point, in our DFT code (155 atoms): 20 s on one H100.", "single points in r²SCAN, HSE06, DD-PBE0, HISS, with the search for lower states, in our DFT code (155 atoms): 120 s on one H100.", "single points in HSE06, with the search for lower states, in our DFT code (155 atoms): 1,050 s on 32 vCPUs (AMD EPYC 9755)."]}